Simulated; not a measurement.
{"material": "amorphous Al₅₅Si₄₅ oxynitride with 42% N", "nominal_atomic_percent": {"Al": 22.67, "N": 24.68, "O": 34.09, "Si": 18.55}, "how_its_cells_were_made": "The learned potential PET-MAD-S 1.6 cooled 6 melts of about 99 atoms (starting temperature 3600 to 4300 K) at 78 to 94 K/ps, with its pressure corrected to DFT's, to 45% of their starting temperature, and then to 300 K in a few ps. VASP, in r²SCAN+rVV10 without spin, then relaxed each glass's atoms and volume at 0 K. Springs kept the hot anions from pairing. So fast a quench leaves more disorder than a real glass has, and the composition may really crystallise or unmix.", "cell": "Number 5 of 6. One cell's values scatter about the glass's.", "atoms_in_the_cell": {"Al": 23, "N": 25, "O": 35, "Si": 19}, "structure": {"method": "A learned potential's quench, last relaxed in r²SCAN+rVV10 by our DFT code.", "cubic_cell_side_angstrom": 10.624, "positions_angstrom": {"Al": [[4.03, 1.07, 10.18], [7.2, 0.95, 9.45], [1.28, 6.64, 7.53], [0.49, 2.97, 3.06], [5.84, 1.7, 6.74], [3.87, 8.95, 3.29], [4.45, 6.86, 1.55], [2.9, 0.82, 6.78], [3.08, 4.51, 2.72], [0.11, 8.21, 10.6], [2.72, 9.59, 0.9], [3.42, 6.35, 5.0], [9.47, 8.81, 2.77], [2.01, 9.09, 6.05], [9.11, 6.63, 8.5], [5.79, 1.72, 3.44], [8.24, 8.53, 10.24], [0.17, 0.49, 4.61], [7.12, 9.6, 7.6], [2.85, 8.85, 8.94], [6.32, 6.87, 6.45], [8.64, 5.75, 5.6], [0.75, 1.78, 8.55]], "N": [[0.1, 5.84, 8.62], [0.48, 3.8, 4.69], [4.0, 9.75, 10.09], [0.66, 6.6, 0.67], [5.5, 7.42, 0.14], [6.41, 2.99, 2.19], [0.69, 8.29, 6.99], [5.8, 1.23, 10.59], [4.42, 5.08, 1.71], [9.62, 8.35, 9.08], [7.63, 8.39, 2.97], [1.92, 5.92, 3.36], [9.61, 1.55, 5.6], [2.62, 1.61, 8.47], [6.92, 9.57, 9.52], [6.02, 8.65, 6.59], [5.41, 10.0, 4.03], [8.31, 1.83, 0.04], [4.68, 6.12, 6.26], [2.04, 3.15, 2.03], [3.95, 1.94, 3.43], [7.37, 0.93, 7.53], [3.46, 8.46, 5.06], [10.3, 0.35, 8.09], [2.98, 7.93, 1.81]], "O": [[1.54, 9.15, 10.21], [7.14, 6.39, 4.83], [9.76, 2.84, 2.03], [5.12, 2.6, 8.03], [2.9, 10.3, 2.57], [3.64, 2.94, 10.21], [3.16, 2.46, 6.08], [1.72, 4.38, 10.3], [8.82, 4.13, 6.1], [9.7, 10.05, 3.9], [3.73, 4.44, 4.41], [2.88, 9.73, 7.48], [1.82, 5.96, 5.93], [2.98, 7.08, 8.34], [5.7, 2.52, 5.14], [7.87, 6.75, 9.83], [9.71, 4.34, 10.54], [0.24, 3.03, 7.45], [7.01, 5.69, 2.35], [3.34, 4.57, 8.13], [5.15, 7.33, 3.22], [8.79, 9.58, 6.82], [1.1, 1.3, 3.32], [4.68, 0.33, 6.36], [5.64, 6.04, 8.52], [7.07, 0.67, 2.5], [5.59, 9.52, 1.51], [2.62, 1.12, 0.8], [6.44, 4.73, 0.04], [0.47, 8.17, 2.75], [8.04, 6.56, 7.1], [0.53, 2.19, 10.37], [1.62, 0.13, 5.61], [10.06, 6.32, 4.79], [9.35, 8.9, 0.94]], "Si": [[6.33, 6.18, 10.0], [9.04, 0.7, 6.93], [6.91, 1.81, 1.1], [6.78, 6.96, 3.32], [5.53, 9.13, 10.54], [0.81, 5.47, 4.66], [6.56, 9.71, 2.83], [4.02, 2.9, 4.83], [10.21, 9.27, 7.79], [3.63, 3.02, 8.5], [2.61, 1.38, 2.56], [0.39, 5.3, 10.19], [6.01, 4.53, 1.64], [9.65, 2.79, 0.43], [10.12, 3.16, 6.0], [2.07, 2.94, 0.33], [4.15, 5.93, 7.8], [4.93, 9.45, 5.6], [1.48, 7.08, 2.13]]}}, "density": {"method": "The volume that VASP's r²SCAN+rVV10 gave after the learned potential's quench.", "known_error": "It was 4% from the measured density (root mean square) in 45 oxide glasses and dense films.", "g_per_cm3": 2.86}, "thermal_conductivity": {"method": "Calculated by the harmonic theory of Allen and Feldman, in r²SCAN+rVV10 without spin, by our plane-wave PAW DFT code. That relaxed the cell's atoms again at its volume, to 0.003 eV/Å, and found its force constants by perturbation theory, at 500 eV and Γ. They were interpolated to 4×4×4 wavevectors, with the long-ranged forces of the Born charges. A mode's diffusivity sums its couplings to the others by the heat flux, and we gave that sum's delta function a Gaussian's standard deviation of 1.6 meV, which is four spacings of the lower half of the modes. The modes have Bose–Einstein statistics, and the structure is frozen at every temperature. Anharmonicity, the long free paths of sound waves, any electrons' heat and a film's interfaces are left out.", "known_error": "It usually reads low, and it failed its check on films. For about 55 bulk oxide glasses at room temperature, it gave a median 0.8 of the measured value, and 0.65 to 1.1 for eight in ten. About a quarter of those were measured as diffusivities, which we multiplied by our own heat capacities. For 19 oxide and nitride films the median was 0.8 too, but that range was 0.5 to 1.6, and it predicted the changes between one laboratory's films no better than assuming none. In–Zn and In–Ga–Zn oxides read 0.45 to 0.75, and no oxide of Hf or Zr could be checked. Other temperatures are nearly unchecked, and the cold values can be much lower still, as Si₃N₄'s was at 100 K.", "at_300_k_w_per_m_k": 1.23, "along_x_y_and_z_at_300_k_w_per_m_k": [1.2, 1.25, 1.25], "by_temperature_w_per_m_k": {"100 K": 0.488, "150 K": 0.758, "200 K": 0.964, "250 K": 1.12, "300 K": 1.23, "400 K": 1.39, "500 K": 1.48, "600 K": 1.54}}, "dielectric_response": {"method": "Perturbation theory in r²SCAN+rVV10 by our DFT code, on a shifted 2×2×2 mesh, with the ions' part from the harmonic modes at Γ. One soft mode can dominate that part in a cell.", "known_error": "These weren't themselves checked against measurements. In 356 oxide cells both constants were a median 2% above those of a method in VASP, whose static constant erred by about 25% against measured oxides. That one was 1.6 to 1.8 times too high for five of nine films with much La or Zr, and only 0.4 to 0.6 of the four highest measured constants, those of Nb₂O₅, SrTa₂O₆, LaLuO₃ and a bismuth borate.", "electronic_dielectric_constant": 3.13, "static_dielectric_constant": 7.89, "mean_born_charges_e": {"Al": 2.68, "N": -2.21, "O": -1.9, "Si": 3.18}}, "run_times": ["r²SCAN+rVV10 relaxation, perturbation theory with a field and Allen–Feldman sums in our DFT code (102 atoms): 419 s on 16 vCPUs (AMD EPYC)."]}